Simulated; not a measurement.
{"material": "amorphous SiO₂/largely crystalline HfO₂ with an oxide layer of 75% Lu and 25% Sr", "family": "dipole layers between amorphous silica and largely crystalline hafnia", "design": {"dopant": "Lu", "codopant": "Sr", "share": 25}, "added_cations_1e14_per_cm2": {"Lu": 5.44, "Sr": 1.81}, "method": "Learned potentials made this structure. NEP89 quenched the two films, and PET-MAD relaxed them, and then, with every mass set to 25 u, melted the middle of the stack at 5000 K, held it at 3200 K for 4.5 ps, cooled it to 1400 K in 9 ps and then to 100 K, and relaxed it. r²SCAN at 500 eV (PAW, Γ point, dipole correction) then relaxed it for up to 12 steps, towards 0.12 eV/Å. Atoms tagged 0 stayed where the potentials put them, and those tagged 2 moved as one body. The undoped stacks' and crystalline oxides' values were calculated beforehand in the DFT code, with the same PAW files. A threshold shift is the vacuum step of a blank, which is the same stack with a layer of HfO₂, less this stack's.", "check_against_measurements": "This method missed its check: for six elements, differences between mean shifts were 0.32 V off, where 0.25 was allowed and predicting no change gives 0.44. That supports a large change's direction, and not its size. The other quantities are unchecked. No measured shift was compared for Lu. Measured with Sr alone, in other stacks: the most negative of five caps of unknown dose (Kirsch et al., Applied Physics Letters, 2008), whose shifts were 0.25 to 0.6 V in size (Sivasubramani et al., VLSI Symposium 2007).", "limits": "There is no silicon channel, gate metal or fixed charge, and the layer was put at the interface by hand. The potentials have no explicit long-range electrostatics. PET-MAD's energies favour large dipoles more than r²SCAN's do, so it probably exaggerates differences between layers. The slab's free faces can set its gap. The melt's height is fixed by an assumed volume for each oxide, which the added thickness mostly repeats.", "note": "This is one small glass. Its step scatters from glass to glass by 0.6 to 1.2 V, depending on the layer, so only the mean of many is a prediction. A state's shares are as the DFT code divides it among the atoms, and another division would give other shares.", "zero_of_the_shifts": "The blank only adds HfO₂ to HfO₂, which should shift nothing, yet its vacuum step lies 0.26 ± 0.05 V from that of the stack with no layer, for an unknown cause. So the zero of these shifts is unsure by about that much, and those from the blank were mostly more negative than the measured ones.", "threshold_shift_of_all_cells_V": {"mean": -0.418, "standard_error": 0.079, "cells": 126, "mean_from_the_stack_with_no_layer": -0.154}, "r2SCAN": {"vacuum_step_hafnia_less_silica_eV": 0.368, "slab_gap_eV": 3.713, "highest_filled_state_shares": {"O": 0.95, "Si": 0.0, "Hf": 0.04, "Lu": 0.0, "Sr": 0.0}, "lowest_empty_state_shares": {"O": 0.7, "Si": 0.25, "Hf": 0.02, "Lu": 0.0, "Sr": 0.02}, "threshold_shift_V": -2.229, "largest_force_left_eV_per_angstrom": 0.105, "dopants": {"Lu": {"effective_coordination_number": 5.52, "oxygen_bond_angstrom": 2.222, "share_of_its_oxygens_on_Si": 0.36, "share_of_its_oxygens_on_Hf": 0.86}, "Sr": {"effective_coordination_number": 5.43, "oxygen_bond_angstrom": 2.554, "share_of_its_oxygens_on_Si": 0.75, "share_of_its_oxygens_on_Hf": 0.75}}, "Si_O_Si_bridges": 40, "oxygens_on_one_Si": 16, "O_O_bonds": 0}, "structure_from_the_learned_potentials": {"cell_angstrom": [10.5, 10.5, 29.0], "elements": "O O O O Si O Si O O O O O Si O O Si Si Si O Si Si O O O Si O Si O O Si O O O Si O O O O O Si Si O O Si O O O O O Si Si O O O O O O Si Si O Si O O O Si Si O O Si O O Si O Hf Hf O O O O O O O O O O O O Hf O O Hf Hf O O O Hf Hf O O Hf O Hf Hf O Hf Hf Hf Hf O O Hf O Hf O O O O O O O O O O Hf O O O O Hf Hf Hf Hf O O O O Hf O Hf O O Hf O O Lu Lu O O Sr O O Lu Lu O O Sr Lu Lu O O O O O", "tags": "0100111100100001010001101111000100100000111011001000101111110001101011012121122222111221122212221112111211211122221211112111212221121222222121111111111111111111111", "positions_angstrom": [[7.958, 3.794, 7.676], [6.303, 8.747, 10.045], [5.118, 6.359, 5.376], [9.864, 5.05, 6.125], [2.871, 9.76, 9.575], [0.65, 2.892, 9.697], [1.47, 0.641, 15.277], [7.891, 9.065, 11.961], [9.252, 0.925, 7.827], [0.346, 1.408, 5.694], [2.232, 6.236, 10.362], [6.62, 9.999, 7.69], [1.799, 3.466, 8.638], [5.679, 4.941, 7.465], [5.818, 0.955, 5.517], [9.393, 5.578, 13.99], [1.825, 1.175, 6.372], [7.922, 7.424, 11.981], [1.164, 7.209, 6.583], [4.845, 2.131, 6.068], [5.746, 4.946, 5.832], [6.489, 3.413, 9.761], [5.732, 0.349, 11.58], [1.703, 10.051, 6.378], [0.883, 1.458, 10.54], [6.39, 6.975, 12.205], [5.479, 5.653, 12.488], [4.53, 5.315, 11.202], [5.318, 7.782, 7.706], [0.31, 5.913, 7.157], [3.46, 8.271, 6.031], [0.662, 1.94, 12.034], [8.858, 8.914, 8.856], [5.643, 9.071, 8.639], [2.787, 8.835, 10.916], [2.117, 8.838, 8.456], [7.311, 4.863, 5.367], [4.976, 3.59, 5.316], [1.847, 2.175, 7.66], [2.095, 8.552, 6.858], [9.532, 7.553, 9.477], [2.383, 4.231, 15.046], [7.729, 2.253, 12.423], [9.296, 1.217, 6.198], [8.929, 6.895, 13.106], [3.062, 3.873, 9.564], [4.357, 10.012, 8.957], [9.771, 6.56, 8.182], [4.612, 5.889, 13.82], [6.4, 3.652, 8.149], [5.002, 7.804, 6.106], [8.697, 2.614, 5.622], [0.32, 7.898, 10.397], [8.28, 0.032, 5.648], [7.776, 0.466, 10.046], [10.397, 3.161, 15.319], [4.591, 0.322, 15.393], [9.045, 0.016, 9.14], [6.919, 9.942, 10.991], [1.736, 7.356, 12.743], [6.719, 10.214, 6.053], [3.318, 1.574, 5.794], [5.481, 2.404, 7.578], [10.329, 0.332, 10.061], [9.582, 2.011, 16.143], [8.514, 4.124, 6.18], [2.325, 0.724, 10.123], [6.064, 8.851, 5.428], [3.011, 4.911, 10.865], [8.48, 6.82, 10.514], [1.253, 4.799, 7.889], [1.727, 7.556, 11.18], [6.33, 2.373, 21.861], [0.917, 7.613, 18.28], [7.795, 2.371, 23.253], [2.232, 1.219, 16.606], [10.282, 4.103, 20.105], [1.077, 5.874, 21.864], [1.078, 9.378, 21.86], [1.08, 2.376, 21.87], [9.053, 9.386, 21.663], [3.841, 7.627, 23.619], [10.239, 7.64, 20.043], [5.518, 3.998, 15.679], [4.644, 2.171, 17.723], [6.647, 4.119, 23.683], [3.804, 9.388, 21.664], [3.58, 9.389, 16.269], [4.834, 9.341, 17.927], [3.84, 4.125, 23.63], [5.217, 7.622, 22.154], [7.8, 5.87, 23.252], [4.774, 6.146, 17.815], [1.402, 7.626, 23.672], [9.056, 2.374, 21.671], [5.211, 0.624, 22.153], [6.016, 2.474, 11.699], [2.305, 4.254, 12.148], [0.203, 5.873, 14.897], [10.461, 0.626, 22.155], [2.259, 9.276, 17.889], [5.348, 5.989, 15.848], [8.825, 9.414, 19.501], [6.653, 7.621, 23.679], [6.272, 7.734, 18.286], [3.586, 9.405, 19.584], [7.8, 9.375, 23.249], [3.718, 2.493, 19.429], [10.208, 0.606, 20.026], [4.986, 7.697, 19.997], [2.55, 5.874, 23.249], [6.327, 9.373, 21.864], [2.548, 2.375, 23.258], [9.087, 4.125, 23.626], [4.839, 4.123, 20.072], [1.396, 0.623, 23.682], [2.598, 4.142, 18.701], [6.82, 7.021, 16.492], [8.12, 5.005, 14.769], [10.17, 5.948, 17.982], [9.087, 0.623, 23.628], [10.179, 9.255, 18.039], [2.538, 0.775, 19.57], [9.001, 5.705, 19.577], [6.644, 0.624, 23.678], [8.002, 1.936, 15.97], [3.838, 0.626, 23.626], [1.399, 4.127, 23.684], [10.465, 7.626, 22.151], [8.993, 2.526, 19.575], [1.118, 3.389, 13.511], [10.464, 4.123, 22.158], [7.883, 4.106, 19.152], [9.054, 5.876, 21.667], [9.092, 7.627, 23.62], [3.807, 5.871, 21.667], [2.549, 9.378, 23.248], [3.805, 2.378, 21.672], [5.212, 4.12, 22.158], [2.088, 1.632, 14.139], [6.328, 5.869, 21.867], [3.698, 5.735, 19.455], [7.378, 9.395, 18.07], [7.79, 0.936, 19.425], [0.922, 0.522, 18.254], [0.919, 4.678, 16.773], [10.384, 0.632, 15.668], [4.965, 2.322, 13.381], [3.783, 0.052, 13.037], [10.038, 2.277, 17.726], [7.767, 7.359, 19.521], [7.113, 3.228, 14.452], [2.328, 6.502, 14.58], [4.04, 7.652, 15.494], [2.007, 9.651, 14.932], [8.865, 3.838, 10.839], [3.962, 2.483, 15.562], [6.184, 0.687, 18.114], [9.952, 4.458, 12.88], [5.012, 0.564, 19.966], [1.882, 6.59, 16.783], [2.464, 7.412, 19.58], [6.508, 4.41, 12.504]]}, "structure_after_r2SCAN": {"cell_angstrom": [10.5, 10.5, 29.0], "elements": "O O O O Si O Si O O O O O Si O O Si Si Si O Si Si O O O Si O Si O O Si O O O Si O O O O O Si Si O O Si O O O O O Si Si O O O O O O Si Si O Si O O O Si Si O O Si O O Si O Hf Hf O O O O O O O O O O O O Hf O O Hf Hf O O O Hf Hf O O Hf O Hf Hf O Hf Hf Hf Hf O O Hf O Hf O O O O O O O O O O Hf O O O O Hf Hf Hf Hf O O O O Hf O Hf O O Hf O O Lu Lu O O Sr O O Lu Lu O O Sr Lu Lu O O O O O", "tags": "0100111100100001010001101111000100100000111011001000101111110001101011012121122222111221122212221112111211211122221211112111212221121222222121111111111111111111111", "positions_angstrom": [[7.958, 3.794, 7.676], [6.326, 8.697, 10.019], [5.118, 6.359, 5.376], [9.864, 5.05, 6.125], [2.87, 9.771, 9.559], [0.642, 2.883, 9.663], [1.65, 0.594, 15.096], [7.988, 9.012, 11.911], [9.252, 0.925, 7.827], [0.346, 1.408, 5.694], [2.292, 6.261, 10.26], [6.62, 9.999, 7.69], [1.799, 3.466, 8.638], [5.679, 4.941, 7.465], [5.818, 0.955, 5.517], [9.572, 5.468, 13.775], [1.825, 1.175, 6.372], [8.041, 7.375, 11.972], [1.164, 7.209, 6.583], [4.845, 2.131, 6.068], [5.746, 4.946, 5.832], [6.494, 3.376, 9.73], [5.785, 0.243, 11.561], [1.703, 10.051, 6.378], [0.893, 1.459, 10.519], [6.525, 6.899, 12.228], [5.607, 5.552, 12.334], [4.632, 5.384, 11.034], [5.318, 7.782, 7.706], [0.31, 5.913, 7.157], [3.46, 8.271, 6.031], [0.697, 1.936, 11.998], [8.858, 8.914, 8.856], [5.643, 9.071, 8.639], [2.799, 8.848, 10.889], [2.117, 8.838, 8.456], [7.311, 4.863, 5.367], [4.976, 3.59, 5.316], [1.847, 2.175, 7.66], [2.095, 8.552, 6.858], [9.552, 7.554, 9.472], [2.603, 4.036, 14.967], [7.83, 2.133, 12.35], [9.296, 1.217, 6.198], [9.13, 6.874, 13.03], [3.08, 3.866, 9.533], [4.357, 10.012, 8.957], [9.771, 6.56, 8.182], [4.72, 5.663, 13.659], [6.4, 3.652, 8.149], [5.002, 7.804, 6.106], [8.697, 2.614, 5.622], [0.343, 7.89, 10.386], [8.28, 0.032, 5.648], [7.781, 0.441, 10.026], [10.474, 3.022, 15.144], [4.774, 0.195, 15.181], [9.061, 0.008, 9.137], [6.978, 9.865, 10.973], [1.861, 7.307, 12.683], [6.719, 10.214, 6.053], [3.318, 1.574, 5.794], [5.481, 2.404, 7.578], [10.355, 0.317, 10.036], [9.748, 1.839, 15.987], [8.514, 4.124, 6.18], [2.333, 0.738, 10.07], [6.064, 8.851, 5.428], [3.095, 4.954, 10.797], [8.516, 6.78, 10.478], [1.253, 4.799, 7.889], [1.771, 7.539, 11.135], [6.574, 2.199, 21.597], [1.157, 7.451, 18.025], [8.039, 2.197, 22.989], [2.363, 1.247, 16.416], [10.525, 3.931, 19.831], [1.321, 5.7, 21.6], [1.321, 9.204, 21.596], [1.324, 2.203, 21.606], [9.297, 9.213, 21.399], [4.085, 7.453, 23.356], [10.489, 7.471, 19.774], [5.77, 3.868, 15.494], [4.88, 2.006, 17.47], [6.891, 3.945, 23.419], [4.048, 9.214, 21.4], [3.824, 9.223, 16.038], [5.091, 9.191, 17.669], [4.083, 3.951, 23.366], [5.461, 7.448, 21.89], [8.044, 5.696, 22.988], [5.026, 6.002, 17.569], [1.646, 7.452, 23.409], [9.299, 2.2, 21.407], [5.455, 0.45, 21.889], [6.112, 2.343, 11.628], [2.424, 4.343, 12.118], [0.514, 5.504, 14.52], [10.705, 0.453, 21.891], [2.51, 9.13, 17.643], [5.607, 5.863, 15.644], [9.077, 9.244, 19.246], [6.896, 7.448, 23.415], [6.526, 7.592, 18.042], [3.846, 9.269, 19.331], [8.044, 9.201, 22.986], [3.982, 2.313, 19.185], [10.431, 0.43, 19.777], [5.222, 7.518, 19.734], [2.793, 5.7, 22.986], [6.571, 9.199, 21.6], [2.792, 2.201, 22.994], [9.331, 3.952, 23.363], [5.072, 3.956, 19.803], [1.64, 0.45, 23.418], [2.829, 3.994, 18.429], [7.066, 6.923, 16.241], [8.313, 4.949, 14.611], [10.428, 5.776, 17.726], [9.33, 0.449, 23.364], [10.422, 9.088, 17.78], [2.782, 0.613, 19.333], [9.247, 5.535, 19.317], [6.888, 0.45, 23.415], [8.155, 1.758, 15.864], [4.082, 0.453, 23.362], [1.643, 3.954, 23.42], [10.708, 7.453, 21.887], [9.19, 2.371, 19.344], [1.195, 3.401, 13.45], [10.707, 3.949, 21.895], [8.114, 3.959, 18.884], [9.298, 5.702, 21.403], [9.336, 7.454, 23.356], [4.051, 5.698, 21.403], [2.792, 9.204, 22.984], [4.048, 2.205, 21.408], [5.456, 3.946, 21.894], [2.217, 1.577, 13.934], [6.572, 5.696, 21.604], [3.957, 5.594, 19.221], [7.637, 9.233, 17.817], [8.021, 0.777, 19.157], [1.154, 0.355, 18.037], [1.264, 4.408, 16.736], [10.558, 0.49, 15.474], [5.043, 2.271, 13.246], [3.801, -0.048, 12.901], [10.264, 2.118, 17.531], [8.015, 7.188, 19.263], [7.376, 3.131, 14.327], [2.6, 6.266, 14.388], [4.287, 7.515, 15.241], [2.219, 9.611, 14.776], [8.847, 3.836, 10.678], [4.165, 2.388, 15.365], [6.462, 0.542, 17.792], [9.981, 4.356, 12.624], [5.261, 0.412, 19.688], [2.116, 6.392, 16.54], [2.703, 7.239, 19.309], [6.638, 4.318, 12.312]]}, "run_times": ["melt and quench of 2 cells with the learned potential PET-MAD, 64 runs (163 atoms): 2,035 to 5,457 s each on 4 vCPUs (AMD EPYC, Intel Xeon).", "r²SCAN relaxation, 127 runs (163 atoms): 138 to 1,285 s each on 16 vCPUs (AMD EPYC, Intel Xeon).", "HSE06 single point, 4 runs (163 atoms): 678 to 1,212 s each on 16 vCPUs (Intel Xeon)."]}